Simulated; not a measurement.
{"formula": "LaP3O9·3H2O", "space_group": "P-6", "property": "infrared spectrum", "method": {"name": "r²SCAN, from the harmonic vibrations at Γ and the Born charges", "program": "dft", "known_error": "In our tests of r²SCAN on 200 measured infrared and Raman lines of 41 crystals, half of the frequencies were within 1.6% and nine in ten within 7%, soft ones worst, but no intensity was compared with a measurement."}, "notes": ["By symmetry, the optical modes are 12A′ + 9E″, seen in Raman spectra alone; 9A″, seen in infrared spectra alone; and 12E′, seen in both Raman and infrared spectra.", "Only a few kinds of bond are examined in naming a mode's motion, so it may also stretch others.", "The lines are at their harmonic, transverse frequencies. Stability away from Γ wasn't calculated. Intensities are areas, averaged over directions and for a mole of the formula as it's written. A relative one has the largest as 100, and is null where symmetry forbids the line. Brackets give the direction of the field that is absorbed. Only the main shares of the kinetic energy are given.", "Harmonic stretches of bonds to H lie several per cent above the real ones.", "The remaining notes are on the crystal's structure and ground state.", "The gap in r²SCAN is typically 20 to 30% too narrow, by our tests."], "caution": "Some of these results are doubtful; see the notes after them.", "structure": {"cell": {"a": 6.699, "c": 6.183}, "sites": [["La", "1a", 0, 0, 0], ["H", "6l", 0.0411, 0.497, 0.1233], ["P", "3k", 0.3877, 0.2807, 0.5], ["O", "3j", 0.0335, 0.4043, 0], ["O", "3k", 0.476, 0.0988, 0.5], ["O", "6l", 0.2687, 0.2636, 0.2921]], "relaxed_in": "r²SCAN", "starting_structure": "a measured one from the Crystallography Open Database"}, "values": {"infrared_active_lines": 21, "strongest_line_cm-1": 1024, "its_intensity_km_per_mol": 3485, "total_intensity_km_per_mol": 15577, "highest_polar_longitudinal_frequency_cm-1": 3738, "lines": [{"frequency_cm-1": 66, "symmetry": "E″", "relative_intensity": null, "raman_active": true, "kinetic_energy": "O 87%"}, {"frequency_cm-1": 80, "symmetry": "A″ (∥ c)", "relative_intensity": 0, "raman_active": false, "kinetic_energy": "O 93%", "motion": "bends P₃O₉ groups"}, {"frequency_cm-1": 108, "symmetry": "E′ (⊥ c)", "relative_intensity": 0, "raman_active": true, "kinetic_energy": "O 92%", "motion": "shifts H₂O groups"}, {"frequency_cm-1": 117, "symmetry": "A′", "relative_intensity": null, "raman_active": true, "kinetic_energy": "O 88%", "motion": "shifts H₂O groups"}, {"frequency_cm-1": 124, "symmetry": "E′ (⊥ c)", "relative_intensity": 8, "raman_active": true, "kinetic_energy": "La 52%, O 33%"}, {"frequency_cm-1": 138, "symmetry": "E″", "relative_intensity": null, "raman_active": true, "kinetic_energy": "O 92%"}, {"frequency_cm-1": 156, "symmetry": "A′", "relative_intensity": null, "raman_active": true, "kinetic_energy": "O 71%, P 27%", "motion": "turns P₃O₉ groups"}, {"frequency_cm-1": 159, "symmetry": "A″ (∥ c)", "relative_intensity": 8, "raman_active": false, "kinetic_energy": "La 65%, O 26%"}, {"frequency_cm-1": 210, "symmetry": "E″", "relative_intensity": null, "raman_active": true, "kinetic_energy": "O 88%", "motion": "shifts H₂O groups"}, {"frequency_cm-1": 235, "symmetry": "A″ (∥ c)", "relative_intensity": 1, "raman_active": false, "kinetic_energy": "O 87%", "motion": "shifts H₂O groups"}, {"frequency_cm-1": 266, "symmetry": "E′ (⊥ c)", "relative_intensity": 2, "raman_active": true, "kinetic_energy": "O 76%", "motion": "shifts H₂O groups"}, {"frequency_cm-1": 275, "symmetry": "A′", "relative_intensity": null, "raman_active": true, "kinetic_energy": "O 87%", "motion": "shifts H₂O groups"}, {"frequency_cm-1": 299, "symmetry": "E′ (⊥ c)", "relative_intensity": 2, "raman_active": true, "kinetic_energy": "O 76%, P 22%", "motion": "bends P₃O₉ groups"}, {"frequency_cm-1": 300, "symmetry": "A″ (∥ c)", "relative_intensity": 2, "raman_active": false, "kinetic_energy": "O 96%", "motion": "bends P₃O₉ groups"}, {"frequency_cm-1": 314, "symmetry": "E″", "relative_intensity": null, "raman_active": true, "kinetic_energy": "H 68%, O 26%", "motion": "turns H₂O groups"}, {"frequency_cm-1": 348, "symmetry": "A′", "relative_intensity": null, "raman_active": true, "kinetic_energy": "O 86%", "motion": "bends P₃O₉ groups"}, {"frequency_cm-1": 353, "symmetry": "E′ (⊥ c)", "relative_intensity": 8, "raman_active": true, "kinetic_energy": "O 96%", "motion": "bends P₃O₉ groups"}, {"frequency_cm-1": 363, "symmetry": "E″", "relative_intensity": null, "raman_active": true, "kinetic_energy": "O 65%, H 26%", "motion": "bends P₃O₉ groups"}, {"frequency_cm-1": 408, "symmetry": "A″ (∥ c)", "relative_intensity": 6, "raman_active": false, "kinetic_energy": "H 92%", "motion": "turns H₂O groups"}, {"frequency_cm-1": 446, "symmetry": "E″", "relative_intensity": null, "raman_active": true, "kinetic_energy": "H 56%, O 33%", "motion": "turns H₂O groups"}, {"frequency_cm-1": 449, "symmetry": "E′ (⊥ c)", "relative_intensity": 30, "raman_active": true, "kinetic_energy": "H 88%", "motion": "turns H₂O groups"}, {"frequency_cm-1": 473, "symmetry": "A″ (∥ c)", "relative_intensity": 7, "raman_active": false, "kinetic_energy": "H 52%, O 40%"}, {"frequency_cm-1": 474, "symmetry": "A′", "relative_intensity": null, "raman_active": true, "kinetic_energy": "P 50%, O 49%", "motion": "bends P₃O₉ groups"}, {"frequency_cm-1": 490, "symmetry": "E′ (⊥ c)", "relative_intensity": 27, "raman_active": true, "kinetic_energy": "O 63%, P 31%", "motion": "bends P₃O₉ groups"}, {"frequency_cm-1": 501, "symmetry": "E″", "relative_intensity": null, "raman_active": true, "kinetic_energy": "O 46%, H 40%", "motion": "bends P₃O₉ groups"}, {"frequency_cm-1": 576, "symmetry": "A″ (∥ c)", "relative_intensity": 0, "raman_active": false, "kinetic_energy": "O 45%, H 44%"}, {"frequency_cm-1": 599, "symmetry": "A′", "relative_intensity": null, "raman_active": true, "kinetic_energy": "O 95%", "motion": "bends P₃O₉ groups"}, {"frequency_cm-1": 626, "symmetry": "A′", "relative_intensity": null, "raman_active": true, "kinetic_energy": "H 39%, P 35%, O 26%"}, {"frequency_cm-1": 662, "symmetry": "A′", "relative_intensity": null, "raman_active": true, "kinetic_energy": "H 50%, O 26%, P 24%"}, {"frequency_cm-1": 752, "symmetry": "E′ (⊥ c)", "relative_intensity": 23, "raman_active": true, "kinetic_energy": "P 62%, O 37%", "motion": "stretches P–O"}, {"frequency_cm-1": 921, "symmetry": "A′", "relative_intensity": null, "raman_active": true, "kinetic_energy": "O 89%", "motion": "stretches P–O antisymmetrically"}, {"frequency_cm-1": 1024, "symmetry": "E′ (⊥ c)", "relative_intensity": 100, "raman_active": true, "kinetic_energy": "O 78%, P 22%", "motion": "stretches P–O"}, {"frequency_cm-1": 1098, "symmetry": "E′ (⊥ c)", "relative_intensity": 10, "raman_active": true, "kinetic_energy": "O 84%, P 16%", "motion": "stretches P–O"}, {"frequency_cm-1": 1171, "symmetry": "A′", "relative_intensity": null, "raman_active": true, "kinetic_energy": "O 70%, P 29%", "motion": "stretches P–O symmetrically"}, {"frequency_cm-1": 1239, "symmetry": "E″", "relative_intensity": null, "raman_active": true, "kinetic_energy": "O 55%, P 45%", "motion": "stretches P–O antisymmetrically"}, {"frequency_cm-1": 1256, "symmetry": "A″ (∥ c)", "relative_intensity": 86, "raman_active": false, "kinetic_energy": "O 54%, P 46%", "motion": "stretches P–O antisymmetrically"}, {"frequency_cm-1": 1651, "symmetry": "A′", "relative_intensity": null, "raman_active": true, "kinetic_energy": "H 91%", "motion": "bends H₂O groups"}, {"frequency_cm-1": 1658, "symmetry": "E′ (⊥ c)", "relative_intensity": 21, "raman_active": true, "kinetic_energy": "H 92%", "motion": "bends H₂O groups"}, {"frequency_cm-1": 3669, "symmetry": "E′ (⊥ c)", "relative_intensity": 46, "raman_active": true, "kinetic_energy": "H 96%", "motion": "stretches O–H symmetrically"}, {"frequency_cm-1": 3674, "symmetry": "A′", "relative_intensity": null, "raman_active": true, "kinetic_energy": "H 96%", "motion": "stretches O–H symmetrically"}, {"frequency_cm-1": 3715, "symmetry": "E″", "relative_intensity": null, "raman_active": true, "kinetic_energy": "H 93%", "motion": "stretches O–H antisymmetrically"}, {"frequency_cm-1": 3716, "symmetry": "A″ (∥ c)", "relative_intensity": 59, "raman_active": false, "kinetic_energy": "H 93%", "motion": "stretches O–H antisymmetrically"}]}, "ground_state": {"method": "r²SCAN", "program": "dft", "energy_above_hull_meV_per_atom": 32, "magnetic_order": "none"}, "notes_on_the_results": {"notes": ["The second strongest line, at 1256 cm⁻¹, is 86% as strong as the strongest, so a small error could make them change places.", "The Born charges, as means over directions and each element's atoms, are 4.30 for La, 0.50 for H, 3.59 for P and −1.51 for O. A line's dipole needn't follow from the mean Born charges, since their principal values run from −3.19 to −0.77 for O."]}, "run_times": {"this_property": ["r²SCAN DFPT Γ-point phonons, permittivity and Born charges with their ground state (22 atoms, 4×4×4 k-mesh, further k-points of its own for the field's response): 38 s on 16 vCPUs (Intel Xeon)."]}}